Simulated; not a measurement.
{"formula": "C12H24Cl2CuMn2N4O8", "space_group": "P-1", "property": "magnetic ordering temperature, exchange couplings and magnons", "method": {"name": "r²SCAN+rVV10 fit to collinear orders' energies, with a classical Monte Carlo", "program": "The DFT code and UppASD 6.0.2", "known_error": "On insulators in our tests, it came within a quarter of the measured ordering temperature for 8 of 17, and was mostly too high."}, "notes": ["These values belong to the calculated collinear order, which may well not be the real one, and another order would have others.", "The couplings are from the energies of collinear orders, with the relaxed crystal held. 16 runs were made, in cells of up to 106 atoms. The k-meshes have 12 to 24 points.", "This fit gave KCuF₃ five times its measured temperature, so with spins on Cu its temperatures may be far too high.", "The model leaves out anisotropy, which can hold a collinear order against a small gain.", "The Curie–Weiss temperature is much rougher than an ordering temperature, and can have the wrong sign where couplings compete.", "A coupling's neighbours are the number of such pairs that an atom of its first site has, on average.", "For Cr, Mn, Fe and Ni, r²SCAN's couplings are about 1.2 to 2.2 times too strong (judging by Alaei et al., arXiv:2504.15764). Classical spins order too low, which partly hides that in the temperature.", "The remaining notes are on the crystal's structure and ground state.", "Without a U, the gap in r²SCAN+rVV10 of a compound with moments on an open d shell can be several times too narrow.", "r²SCAN+rVV10 can choose the wrong magnetic order, or give one to a crystal that really has none."], "caution": "Some of these results are doubtful; see the notes after them.", "values": {"curie_temperature_K": null, "mean_field_temperature_K": null, "curie_weiss_temperature_K": -338, "model_keeps_the_order": false, "magnon_bandwidth_meV": null, "mean_spins_with_what_they_induce_μB": {"Cu": 1.0, "Mn": 5.0}, "chief_couplings": [{"pair": "Mn–Mn", "distance_Å": 2.94, "neighbours": 1, "spins": "opposed", "J_meV": -89.1}, {"pair": "Cu–Mn", "distance_Å": 4.26, "neighbours": 2, "spins": "half opposed", "J_meV": -0.15}, {"pair": "Cu–Cu", "distance_Å": 6.54, "neighbours": 2, "spins": "parallel", "J_meV": -0.5}]}, "structure": {"cell": {"a": 6.536, "b": 8.215, "c": 10.777, "alpha": 110.88, "beta": 95.15, "gamma": 107.15}, "sites": [["N", "2i", 0.1315, 0.9479, 0.1514], ["N", "2i", 0.2323, 0.2529, 0.0599], ["H", "2i", 0.0399, 0.7133, 0.2069], ["H", "2i", 0.1016, 0.6721, 0.0439], ["H", "2i", 0.1089, 0.0298, 0.2427], ["H", "2i", 0.173, 0.0597, 0.5997], ["H", "2i", 0.2071, 0.3467, 0.1448], ["H", "2i", 0.2965, 0.9822, 0.1573], ["H", "2i", 0.302, 0.4567, 0.9736], ["H", "2i", 0.2937, 0.2307, 0.8698], ["H", "2i", 0.3114, 0.0411, 0.4663], ["H", "2i", 0.3828, 0.2452, 0.0845], ["H", "2i", 0.4369, 0.8568, 0.3092], ["H", "2i", 0.494, 0.3447, 0.7561], ["Cu", "1a", 0, 0, 0], ["Mn", "2i", 0.1134, 0.6405, 0.6374], ["C", "2i", 0.0234, 0.7478, 0.1183], ["C", "2i", 0.1995, 0.2714, 0.5274], ["C", "2i", 0.2169, 0.3075, 0.9441], ["C", "2i", 0.2936, 0.1404, 0.5598], ["C", "2i", 0.3097, 0.6561, 0.3903], ["C", "2i", 0.4895, 0.757, 0.3368], ["O", "2i", 0.0847, 0.2157, 0.409], ["O", "2i", 0.1589, 0.5104, 0.3049], ["O", "2i", 0.2348, 0.4272, 0.6218], ["O", "2i", 0.3176, 0.7244, 0.5159], ["Cl", "2i", 0.3139, 0.867, 0.8554]], "relaxed_in": "r²SCAN+rVV10", "starting_structure": "a measured one from the Crystallography Open Database"}, "ground_state": {"method": "r²SCAN+rVV10", "program": "dft", "energy_above_hull_meV_per_atom": 115, "magnetic_order": "ferrimagnetic", "kind_of_order_is_decided_in_this_method": false}, "notes_on_the_results": {"notes": ["They are fitted to E = −Σ J e·e over pairs of unit vectors, so a positive J favours parallel spins. There are 8 couplings, out to 7.5 Å, which take in those of longer bonds. Of the couplings, 5 are too small to tell from none, and taken as none. The fit misses the energies by 0.10 meV per spin, where those energies span 60 meV per spin.", "All of one atom's couplings add up to: Cu −1.05, Mn +89.1 meV. In such a sum each counts as positive where it favours this order. In the model, parallel spins lie 60 meV per spin above this order, with the structure held.", "Cooled in UppASD, the model ends in a spiral or canted state, 0.44 meV per spin below this order. That gain is 1.5% of the cooled state's energy. In that state the Cu–Mn pairs at 4.26 Å that are parallel in this order have a mean cosine of −0.95, and the Cu–Cu pairs at 6.54 Å that are parallel in this order have a mean cosine of −0.99.", "In a classical Monte Carlo (UppASD) it is disordered even at a twenty-fifth of the 345 K of mean field, so no ordering temperature or magnons are given. Its couplings of over a twentieth of the strongest join the spins only into small groups. In a ferrimagnet the Curie–Weiss temperature describes only the susceptibility far above the transition, and says little about the transition itself.", "With the same couplings, quantum spins that all had one S would have mean-field and Curie–Weiss temperatures (S + 1)/S times as large as these classical ones. But the model's moments differ in size, and if the real spins do too, no such factor holds.", "The remaining notes are on the crystal's structure and ground state.", "The magnetic order is undecided, since the lowest states are too close to rank with confidence."]}, "run_times": {"this_property": ["r²SCAN+rVV10 single point, 16 runs (spin-polarised): from 18 s (53 atoms, 24 k-points) to 61 s (106 atoms, 12 k-points) on 16 vCPUs (AMD EPYC), summing to 8.0 min.", "UppASD, classical Heisenberg Monte Carlo temperature scan with the model's ground state (3 spins and 4 couplings per cell, supercells of some thousands of spins): 36 s on 16 vCPUs (AMD EPYC).", "Together these used 2.3 vCPU-hours."]}}